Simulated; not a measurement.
{"subject": "Segregation of Al to the coincidence interface of Cu(111) with Ta-terminated trigonal Ta2N(0001)", "series": ["Guests at the coincidence interface of Cu(111) with Ta-terminated trigonal Ta2N(0001), in which the guest changes", "Al at the interfaces of Cu (fcc), in which the other material or the faces that meet changes"], "method": "Plane-wave PAW r²SCAN, at a cutoff of 510 eV, with no spin–orbit coupling, zero-point energy or entropy. The periodic cell has 145 sites and one guest for every 0.72 nm² of the interface, 9.1 Å from its images. Its size is fixed, and its second interface, whose atoms are held, is 14.7 Å away across the Cu. The learned potential PET-MAD proposed forms at the interface from 25 starts. r²SCAN relaxed 7 of those forms, mostly the likeliest to be lowest. The perfect crystal, in a cell of 108 sites, was searched likewise. The starts had the guest both on sites and in holes, and an atom that it replaces goes to the perfect crystal. A guest beside a vacancy wasn't tried, and a large one may lie lower there. Nor was it tried on the sites of the Ta2N or inside that, where it may lie lower. Relaxations ran to 0.015 eV/Å, looser than the program's default, on 6 k-points with a Gaussian smearing of 0.25 eV. Each energy is a single point on 34 k-points, at a smearing of 0.15 eV, with a search for lower electronic states, extrapolated to no smearing. In those the program solves a few k-points and interpolates to the rest, which isn't its default, and the search's trials take a coarser mesh. The other cells' meshes are about as dense. The other methods are such single points on r²SCAN's lowest structures, scaled to their own volume of Cu: PBEsol (480 eV, lengths × 0.9964) and RPBE (480 eV, lengths × 1.0269). Neighbours are an element's atoms up to 1.25 times as far as its nearest. A Bader charge is left out where the program warned that the basins are ill-defined. A segregation energy is a form's energy less that of the guest's lowest form in the perfect crystal, so a negative one means that the interface binds it. Whether the guest would dissolve or precipitate isn't tested.", "known_errors": "In our tests on 6 cases at interfaces, twice the area moved the lowest segregation energy by 0.04 eV on average (8% of the mean size, and at most 0.11 eV), and the change in the work of separation by 0.07 eV on average (8% of the mean size, and at most 0.18 eV). Harder searches on other potentials found a form over 0.05 eV lower, in the bulk or at the interface, in none of 20 random cases, and on the faces in 4 of 20. None of those tests had a compound wire or SiO2. ", "lab_check": "Too few measurements could be compared to pass or fail our segregation energies at interfaces. Against the only one, a loosely measured enthalpy at Al's interface with Al₂O₃, r²SCAN bound the guest too weakly, by 57% of the measured size.", "clean_interface": {"method": "r²SCAN", "surface_cells_of_wire_and_partner": [13, 9], "angle_between_their_shortest_lattice_vectors_deg": 13.9, "wire_strain_percent": 0, "partner_principal_strains_percent": [-1.2, -1.2], "wire_thickness_A": 14.7, "partner_thickness_A": 9.8, "wire_atoms_in_a_full_layer": 13, "wire_atoms_added_at_the_interface": 0, "wires_outer_layers": [{"atoms": 13, "spacing_from_the_partners_first_layer_A": 2.23}], "pairs_across_the_interface": {"Cu-N": {"shortest_A": 3.5}, "Cu-Ta": {"shortest_A": 2.48, "within_3.62_A": {"pairs_per_nm2": 51.4, "mean_A": 2.85}}}, "work_of_separation_J_m2": 3.96, "work_of_parting_one_layer_within_the_wire_J_m2": 2.92, "found_by": "learned potentials' searches over translations and the number of the wire's atoms, with the lowest forms relaxed in r²SCAN. The orientation and termination were chosen, and the interface was kept sharp."}, "in_the_perfect_crystal": [{"form": "in place of Cu", "r²SCAN": {"site_without_the_guest": {"neighbours": "12 Cu at a mean 2.53 Å", "Voronoi_volume_A3": 11.4}, "guest_to_neighbours_A": {"Cu": [2.54, 2.54, 2.54, 2.54, 2.54, 2.54, 2.54, 2.54, 2.54, 2.54, 2.55, 2.55]}, "guest_Voronoi_volume_A3": 11.7, "largest_move_of_the_host_A": 0.02, "guest_Bader_charge_e": 1.75}}], "at_the_interface": [{"form": "in place of Cu, 1.1 Å from the plane", "such_places_per_nm2": 4.17, "r²SCAN": {"site_without_the_guest": {"neighbours": "8 Cu at a mean 2.52 Å and 3 Ta at a mean 2.82 Å", "Voronoi_volume_A3": 12.5}, "guest_to_neighbours_A": {"Cu": [2.39, 2.46, 2.52, 2.52, 2.53, 2.56, 2.57, 2.64, 2.97], "Ta": [2.76, 2.85, 3.02]}, "guest_Voronoi_volume_A3": 12.8, "largest_move_of_the_host_A": 0.06, "segregation_energy_eV": -0.11}}, {"form": "in place of Cu, 3.1 Å from the plane", "such_places_per_nm2": 1.39, "r²SCAN": {"site_without_the_guest": {"neighbours": "12 Cu at a mean 2.55 Å", "Voronoi_volume_A3": 11.8}, "guest_to_neighbours_A": {"Cu": [2.55, 2.55, 2.55, 2.56, 2.56, 2.57, 2.57, 2.57, 2.57, 2.59, 2.59, 2.59]}, "guest_Voronoi_volume_A3": 12.0, "largest_move_of_the_host_A": 0.04, "guest_Bader_charge_e": 1.68, "segregation_energy_eV": -0.09}}, {"form": "in place of Cu, 1.0 Å from the plane", "such_places_per_nm2": 4.17, "r²SCAN": {"site_without_the_guest": {"neighbours": "8 Cu at a mean 2.52 Å and 3 Ta at a mean 2.79 Å", "Voronoi_volume_A3": 12.6}, "guest_to_neighbours_A": {"Cu": [2.41, 2.47, 2.49, 2.53, 2.55, 2.56, 2.57, 2.61, 2.93], "Ta": [2.76, 2.83, 3.04]}, "guest_Voronoi_volume_A3": 12.8, "largest_move_of_the_host_A": 0.07, "segregation_energy_eV": -0.08}}, {"form": "in place of Cu, 1.1 Å from the plane (the roomiest site)", "such_places_per_nm2": 4.17, "r²SCAN": {"site_without_the_guest": {"neighbours": "9 Cu at a mean 2.56 Å and 2 Ta at a mean 2.74 Å", "Voronoi_volume_A3": 12.6}, "guest_to_neighbours_A": {"Cu": [2.43, 2.45, 2.45, 2.5, 2.52, 2.52, 2.52, 2.74, 3.03], "Ta": [2.69, 2.92, 3.22]}, "guest_Voronoi_volume_A3": 12.9, "largest_move_of_the_host_A": 0.12, "guest_Bader_charge_e": 1.58, "segregation_energy_eV": -0.06}}, {"form": "in place of Cu, 3.1 Å from the plane", "such_places_per_nm2": 4.17, "r²SCAN": {"site_without_the_guest": {"neighbours": "12 Cu at a mean 2.55 Å", "Voronoi_volume_A3": 11.7}, "guest_to_neighbours_A": {"Cu": [2.46, 2.52, 2.52, 2.53, 2.55, 2.57, 2.58, 2.59, 2.6, 2.62, 2.63, 2.68]}, "guest_Voronoi_volume_A3": 12.0, "largest_move_of_the_host_A": 0.05, "guest_Bader_charge_e": 1.68, "segregation_energy_eV": -0.01}}, {"form": "in place of Cu, 3.2 Å from the plane", "such_places_per_nm2": 4.17, "r²SCAN": {"site_without_the_guest": {"neighbours": "12 Cu at a mean 2.53 Å", "Voronoi_volume_A3": 11.4}, "guest_to_neighbours_A": {"Cu": [2.48, 2.5, 2.5, 2.52, 2.53, 2.53, 2.55, 2.55, 2.57, 2.57, 2.6, 2.66]}, "guest_Voronoi_volume_A3": 11.6, "largest_move_of_the_host_A": 0.04, "guest_Bader_charge_e": 1.75, "segregation_energy_eV": 0.02}}, {"form": "in place of Cu, 1.5 Å from the plane (the tightest site)", "such_places_per_nm2": 1.39, "r²SCAN": {"site_without_the_guest": {"neighbours": "9 Cu at a mean 2.44 Å and 1 Ta at a mean 2.48 Å", "Voronoi_volume_A3": 11.2}, "guest_to_neighbours_A": {"Cu": [2.36, 2.36, 2.36, 2.48, 2.48, 2.48, 2.5, 2.51, 2.51], "Ta": [2.59]}, "guest_Voronoi_volume_A3": 11.4, "largest_move_of_the_host_A": 0.06, "guest_Bader_charge_e": 1.71, "segregation_energy_eV": 0.21}}], "lowest_form": {"segregation_energy_eV": {"r²SCAN": -0.11, "PBEsol": -0.06, "RPBE": -0.11}, "agreement": "The methods agree on the sign. In r²SCAN, PBEsol and RPBE the interface binds the guest. They span 0.05 eV, or 45% of the largest."}, "cohesion": {"method": "The cell is parted between its two materials by 13 Å of vacuum, with a dipole correction, and relaxed. The change in the work of separation is the guest's energy on the faces less that in its lowest form at the interface (Rice and Wang's measure), so a positive one strengthens it and a negative one embrittles it. This is ideal brittle parting, with no plasticity, and it matters only as far as the guest gathers there. r²SCAN relaxed 4 of the potential's forms on the faces. The two materials stay joined at the cell's second interface.", "lab_check": "This sort missed its lab check, of the sign of a guest's effect on adhesion. With the guest in the lowest form that counted on either face, r²SCAN (in some cases r²SCAN+rVV10) had the right sign in 12 of 13 cases where it lowers a measured adhesion, and in 6 of 11 where it raises one (3 of 11 before we found values on oxides' faces unsound, and stopped counting them). With the guest kept on the wire's face those were 9 of 13 and 9 of 11. Most of the measurements are loose, and a bare face can be far more reactive than a real one.", "doubts": ["Some of these results are doubtful; see the notes after them."], "with_the_guest_on_the_face_of_the_wire": {"form": "in place of Cu, in the outermost plane of the face of Cu", "r²SCAN": {"site_without_the_guest": {"neighbours": "9 Cu at a mean 2.52 Å"}, "guest_to_neighbours_A": {"Cu": [2.53, 2.53, 2.54, 2.54, 2.54, 2.54, 2.63, 2.63, 2.63]}, "largest_move_of_the_host_A": 0.03, "guest_Bader_charge_e": 1.37, "change_in_work_function_eV": 0.01, "segregation_energy_eV": -0.16}, "change_in_work_of_separation_eV_per_guest": {"r²SCAN": -0.05, "PBEsol": -0.1, "RPBE": 0.09}, "at_this_coverage": {"r²SCAN": {"J_m2": -0.01, "percent_of_the_clean_work": -0.3}}, "agreement": "The methods disagree on the sign. In PBEsol it lowers the work of separation of the interface. In RPBE it raises the work of separation of the interface. In r²SCAN the value is within 0.05 eV of zero. They span 0.19 eV, or 190% of the largest."}, "with_the_guest_on_the_face_of_the_other_material": {"form": "added, 2.1 Å beyond the outermost plane of the face of Ta2N", "r²SCAN": {"guest_to_neighbours_A": {"Ta": [2.71, 2.71, 2.71]}, "largest_move_of_the_host_A": 0.04, "guest_Bader_charge_e": -0.04, "change_in_work_function_eV": -0.28, "segregation_energy_eV": 0.56}, "change_in_work_of_separation_eV_per_guest": {"PBEsol": 0.59}, "at_this_coverage": {"r²SCAN": {"J_m2": 0.15, "percent_of_the_clean_work": 3.8}}}, "notes_on_the_results": {"doubts": ["The clean Cu parts more easily within itself, so this isn't where the joint would break, and its own atoms may also gain by staying on the other face."]}}, "structure": {"about": "The lowest form at the interface, relaxed in r²SCAN, in Å, from the guest outwards. The interface is normal to z.", "cell": [[8.849, 2.19, 0.0], [-6.321, 6.569, 0.0], [0.0, 0.0, 24.458]], "atoms": "Al 0.00 0.00 0.00; Cu 0.95 -2.19 0.07; Cu -2.45 -0.26 -0.01; Cu 1.09 0.76 -2.13; Cu 2.49 0.39 -0.03; Cu 1.00 2.32 0.07; Cu -0.22 -1.49 -2.07; Cu -1.53 2.06 0.06; Cu -1.41 0.73 -2.11; Ta -0.21 1.50 2.31; Ta -1.02 -1.41 2.25; Cu -1.54 -2.54 0.01; Ta 1.90 -0.73 2.23; Cu 2.28 -1.39 -2.10; Cu -0.19 2.90 -2.10; Cu -2.67 -1.48 -2.22; N -1.48 0.27 3.55; Cu 3.37 -1.90 0.00; N 1.50 0.99 3.54; Ta -3.18 0.79 2.24; N 0.64 -1.91 3.57; Ta 2.72 2.24 2.25; Cu 2.40 2.89 -2.03; Cu 1.08 -3.65 -2.02; Cu 3.63 0.78 -2.22; Cu 1.07 -0.73 -4.18; Ta 1.07 -3.62 2.29; Cu -0.18 1.47 -4.19; Cu -3.87 0.77 -2.08; Cu -1.43 -0.71 -4.20; Cu -2.70 2.98 -2.03; Cu -1.46 -3.74 -2.09; Cu -3.89 2.33 0.09; N -0.61 3.23 3.55; Ta 0.22 -0.21 4.83; Cu -4.86 0.08 0.02; Cu 4.91 -0.01 -0.35; N -2.32 -2.63 3.52; Cu 2.34 1.47 -4.20; Cu -0.18 -2.92 -4.14; N 3.61 -1.18 3.52; Cu -2.70 1.49 -4.16; Ta 4.85 0.04 2.14; Ta 4.02 -2.92 2.24; Cu 4.84 -1.48 -2.22; Ta -1.88 1.98 4.83; Cu 2.34 -2.91 -4.13; Cu 3.60 -0.73 -4.20; Ta -2.73 -0.94 4.81; N -3.57 2.47 3.57; Cu 1.10 3.63 -4.16; Ta 1.07 2.71 4.83; N -4.41 -0.47 3.53; Cu -1.44 3.64 -4.19; Ta -0.62 -3.13 4.83; Ta 3.18 0.52 4.81; Cu -3.96 -0.70 -4.20; Ta 2.34 -2.39 4.83; Cu 5.78 -2.29 -0.02; Cu -0.17 0.01 -6.24; Cu 2.35 0.01 -6.24; Cu 1.09 -2.19 -6.24; Cu 1.09 2.21 -6.24; Cu -6.43 2.06 0.09; Cu -1.43 -2.18 -6.24; Cu -1.45 2.20 -6.24; Cu -2.71 0.02 -6.24; Cu -5.23 1.47 -4.12; Ta -4.83 1.25 4.83; Ta 5.28 -1.66 4.81; Ta -0.19 1.48 7.20; Ta -1.04 -1.43 7.18; Ta 1.92 -0.70 7.18; Cu 6.16 -0.74 -4.20; Cu 3.61 -2.19 -6.23; N -6.52 1.74 3.57; Ta 7.00 -2.15 2.23; Cu -3.98 2.20 -6.23; Ta -3.14 0.75 7.18; Cu 4.88 0.01 -6.23; Ta 2.76 2.21 7.18; Ta 1.07 -3.63 7.17; Cu -5.24 0.02 -6.24; Cu 1.10 0.74 -8.27; Cu -1.46 0.74 -8.27; Cu -0.18 -1.46 -8.30; N -1.43 0.27 8.48; Ta 4.87 0.02 7.17; N 1.48 1.02 8.48; N 0.65 -1.92 8.44; Ta 4.03 -2.90 7.18; Cu 2.35 -1.44 -8.32; Cu -0.18 2.95 -8.27; Cu -2.72 -1.46 -8.29; Cu 6.15 -2.18 -6.23; N -0.62 3.17 8.48; Cu 3.63 0.75 -8.29; Cu 2.36 2.94 -8.30; N -2.30 -2.66 8.44; Cu 1.08 -3.63 -8.34; Cu -1.45 -3.64 -8.31; Cu -2.72 2.95 -8.30; Cu -3.97 0.75 -8.32; N 3.60 -1.19 8.44; Cu -6.50 2.21 -6.23; N -3.56 2.46 8.44; N -4.40 -0.46 8.44; Cu 4.87 -1.43 -8.28; Ta 0.28 -0.25 9.79; Ta -2.72 -0.96 9.74; Ta -1.93 1.95 9.79; Ta 1.08 2.76 9.79; Ta 6.97 -2.17 7.18; Ta -0.60 -3.14 9.74; Ta 3.19 0.52 9.74; Ta 2.33 -2.42 9.74; Cu -0.18 1.48 -10.23; Cu 1.02 -0.72 -10.35; Cu -1.51 -0.72 -10.30; Cu 2.39 1.43 -10.31; N -6.51 1.72 8.44; Cu -2.69 1.54 -10.35; Cu -0.22 -2.94 -10.43; Ta -4.83 1.25 9.74; Cu 3.61 -0.69 -10.39; Cu 1.12 3.62 -10.35; Cu 2.33 -2.84 -10.43; Cu -3.96 -0.71 -10.39; Ta 5.28 -1.67 9.74; Cu -5.19 1.47 -10.43; Cu 4.89 -2.83 -10.30; Cu 6.12 -0.72 -10.39; Cu 0.87 -2.18 11.92; Cu -0.42 0.10 12.17; Cu 2.21 -0.18 12.00; Cu -1.57 -2.06 11.96; Cu -2.83 0.24 12.00; Cu 1.13 1.98 12.17; Cu -1.28 2.38 12.17; Cu 3.75 -2.12 11.96; Cu -3.90 2.40 11.92; Cu 4.87 0.02 11.92; Cu -5.28 -0.13 11.96; Cu -6.40 2.05 11.92; Cu 6.37 -2.18 12.00"}, "run_times": ["relaxations with the learned potential PET-MAD, which propose the guest's sites, 3 runs (108 to 145 atoms): 76 to 226 s each on 16 vCPUs (AMD EPYC, Intel Xeon).", "r²SCAN relaxation, 4 runs (108 to 109 atoms): 87 to 184 s each on 8 vCPUs (AMD EPYC).", "r²SCAN single point, with a search for lower electronic states, in the DFT code, 3 runs (108 to 145 atoms): 36 to 105 s each on one H200.", "PBEsol stresses of the perfect crystal, for its lattice, in the DFT code (1 atoms): 4 s on 16 vCPUs (AMD EPYC).", "PBEsol single point, with a search for lower electronic states, in the DFT code, 3 runs (108 to 145 atoms): 22 to 41 s each on one H200.", "RPBE stresses of the perfect crystal, for its lattice, in the DFT code (1 atoms): 5 s on 16 vCPUs (AMD EPYC).", "RPBE single point, with a search for lower electronic states, in the DFT code, 2 runs (108 to 145 atoms): 28 to 56 s each on one H200.", "RPBE single point, with a search for lower electronic states, in the DFT code, 2 runs (108 to 145 atoms): 30 to 47 s each on one H100.", "r²SCAN relaxation, in which at least one calculation stopped for want of memory: 472 s on 8 vCPUs (AMD EPYC).", "r²SCAN relaxation, 2 runs (145 atoms): 14 to 30 s each on one H200.", "r²SCAN relaxation, 13 runs (145 to 146 atoms): 231 to 2,053 s each on 16 vCPUs (AMD EPYC, Intel Xeon).", "r²SCAN single point, with a search for lower electronic states, in the DFT code, 8 runs (145 atoms): 1,020 to 1,724 s each on 16 vCPUs (AMD EPYC, Intel Xeon).", "PBEsol single point, with a search for lower electronic states, in the DFT code, 3 runs (145 to 146 atoms): 781 to 1,579 s each on 16 vCPUs (AMD EPYC, Intel Xeon).", "RPBE single point, with a search for lower electronic states, in the DFT code, 2 runs (145 atoms): 978 to 1,451 s each on 16 vCPUs (AMD EPYC, Intel Xeon).", "r²SCAN single point, with a search for lower electronic states, in the DFT code, in which at least one calculation stopped for want of memory, 2 runs: 352 to 1,021 s each on 16 vCPUs (Intel Xeon).", "r²SCAN single point, with a search for lower electronic states, in the DFT code (145 atoms): 86 s on one H100.", "r²SCAN single point, with a search for lower electronic states, in the DFT code (146 atoms): 2,176 s on 32 vCPUs (AMD EPYC).", "PBEsol single point, with a search for lower electronic states, in the DFT code (145 atoms): 42 s on one H100.", "RPBE single point, with a search for lower electronic states, in the DFT code, in which at least one calculation stopped for want of memory: 174 s on 16 vCPUs (AMD EPYC).", "RPBE single point, with a search for lower electronic states, in the DFT code (146 atoms): 575 s on 32 vCPUs (AMD EPYC)."]}